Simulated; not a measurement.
{"formula": "Sr8P5F", "space_group": "I-4", "property": "Seebeck coefficient against doping and temperature", "of": {"carriers": "holes"}, "method": {"name": "Boltzmann equation at a constant relaxation time, on HSE06's bands with spin–orbit coupling, as our own script fitted them to its levels and r²SCAN's", "program": "The DFT code and BoltzTraP2 26.3.1", "known_error": "In our only tests with gaps over 1 eV in r²SCAN, on three oxides and TiCoSb, whose gaps reach 2.2 eV, it fell short of all 14 measured coefficients, typically by a third."}, "notes": ["BoltzTraP2 interpolated the bands from 81 k-points that symmetry leaves distinct, and misses further points near the edges by about 1 meV.", "Each mass is that of one parabolic band with as many holes and the same conductivity or Seebeck coefficient.", "The values without an axis are for grains of all orientations side by side.", "While one sign of carrier conducts, the coefficient depends on how the relaxation time changes with energy, and not on its length. The second set of values has scattering in proportion to the density of states, which in doped crystals missed measurements by more, nearly always falling short, and sometimes had the wrong sign.", "The highest power factor is sought among the dopings of 10¹⁷ to 10²¹ per cm³ that give the coefficient the carriers' own sign, and leave the Fermi level within 0.5 eV of the gap.", "Doping only moves the Fermi level in the static crystal's bands, which is crude at 10²¹ per cm³. Phonon drag and polarons are left out, and whether the crystal can be so doped or so heated isn't calculated.", "The remaining notes are on the crystal's structure and ground state.", "The gap in r²SCAN+rVV10 is typically 20 to 30% too narrow, by our tests."], "caution": "Some of these results are doubtful; see the notes after them.", "values": {"net_doping_per_cm3": [1e+18, 1e+19, 1e+20, 1e+21], "seebeck_coefficient_microvolt_per_K": {"300 K": [530, 336, 161, 42], "600 K": [631, 433, 241, 79], "900 K": [683, 485, 289, 110]}, "seebeck_coefficient_with_scattering_by_density_of_states_microvolt_per_K": {"300 K": [431, 243, 101, 2], "600 K": [552, 355, 172, 19], "900 K": [612, 415, 221, 46]}, "seebeck_coefficient_by_axis_microvolt_per_K": {"a": {"300 K": [530, 336, 162, 41], "600 K": [630, 433, 240, 77], "900 K": [682, 484, 288, 108]}, "c": {"300 K": [530, 335, 160, 45], "600 K": [632, 434, 243, 83], "900 K": [687, 488, 293, 115]}}, "conductivity_over_relaxation_time_1e18_per_ohm_m_s": {"300 K": [0.032, 0.31, 3.0, 23], "600 K": [0.027, 0.27, 2.6, 19], "900 K": [0.022, 0.21, 2.1, 15]}, "conductivity_over_relaxation_time_by_axis_1e18_per_ohm_m_s": {"a": {"300 K": [0.035, 0.35, 3.4, 25], "600 K": [0.031, 0.3, 2.9, 21], "900 K": [0.024, 0.24, 2.3, 17]}, "c": {"300 K": [0.024, 0.24, 2.3, 18], "600 K": [0.021, 0.21, 2.0, 15], "900 K": [0.017, 0.17, 1.6, 12]}}, "undoped_seebeck_coefficient_microvolt_per_K": {"900 K": -431}, "undoped_seebeck_coefficient_with_scattering_by_density_of_states_microvolt_per_K": {"900 K": -870}, "undoped_seebeck_coefficient_by_axis_microvolt_per_K": {"a": {"900 K": -116}, "c": {"900 K": -744}}, "undoped_conductivity_over_relaxation_time_1e18_per_ohm_m_s": {"900 K": 0.00015}, "undoped_conductivity_over_relaxation_time_by_axis_1e18_per_ohm_m_s": {"a": {"900 K": 0.00012}, "c": {"900 K": 0.00023}}, "undoped_carriers_of_each_sign_per_cm3": {"900 K": 2000000000000000.0}, "fermi_level_below_the_valence_band_top_eV": {"300 K": [-0.08, -0.02, 0.06, 0.22], "600 K": [-0.24, -0.12, 0.01, 0.2], "900 K": [-0.43, -0.25, -0.06, 0.16]}, "conductivity_mass_in_electron_masses": {"300 K": [0.89, 0.9, 0.93, 1.2], "600 K": [1.0, 1.0, 1.1, 1.5], "900 K": [1.3, 1.3, 1.4, 1.8]}, "seebeck_mass_in_electron_masses": {"300 K": [1.3, 1.4, 1.5, 1.4], "600 K": [1.4, 1.4, 1.5, 1.4], "900 K": [1.4, 1.4, 1.4, 1.3]}, "highest_power_factor_over_relaxation_time_1e10_W_per_m_K2_s": {"300 K": 8.1, "600 K": 18, "900 K": 24}, "doping_at_that_power_factor_per_cm3": {"300 K": 2e+20, "600 K": 3e+20, "900 K": 4e+20}, "seebeck_coefficient_at_that_power_factor_microvolt_per_K": {"300 K": 133, "600 K": 162, "900 K": 178}, "gap_of_these_bands_eV": 1.68}, "structure": {"cell": {"a": 9.104, "c": 9.268}, "sites": [["Sr", "8g", 0.0632, 0.1873, 0.3035], ["Sr", "8g", 0.0734, 0.311, 0.9264], ["P", "2a", 0, 0, 0], ["P", "8g", 0.1309, 0.2501, 0.6169], ["F", "2c", 0, 0.5, 0.25]], "relaxed_in": "r²SCAN+rVV10", "starting_structure": "a calculated one from the Alexandria database"}, "ground_state": {"method": "r²SCAN+rVV10", "program": "dft", "energy_above_hull_meV_per_atom": 49, "magnetic_order": "none"}, "notes_on_the_results": {"notes": ["The bands are r²SCAN's, corrected by a fit to HSE06's own levels at 35 k-points. Near the edges the fit misses a point that is left out of it by about 2 meV, on average.", "The bands have a gap of 1.68 eV, against a gap of 1.37 eV in r²SCAN with spin–orbit coupling.", "Within 0.3 eV of their top, the valence bands have maxima at Γ (one valley) and at Γ (one valley, 0.04 eV lower).", "The undoped values hang on the gap, and the coefficient above all on the assumption that electrons and holes have the same relaxation time. At 900 K they hold only for a perfect crystal, since a real one's defects can outnumber so few carriers. At 900 K the coefficient can be tens of μV/K off, since the sums count no state over 18 kT from the Fermi level. At 300 and 600 K the gap is too wide for the sums to give them."]}, "run_times": {"this_property": ["r²SCAN single point, 2 runs (14 atoms): 21 s (3×3×3 k-mesh) and 34 s (96 k-points) on 4 vCPUs.", "r²SCAN single point with band energies, 2 runs (14 atoms, 3×3×3 k-mesh): 11 s (bands at 3 k-points) and 58 s (bands at 44 k-points) on 4 vCPUs (Intel Xeon).", "r²SCAN+SOC single point with band energies, 5 runs (14 atoms, 3×3×3 k-mesh): from 10 s (bands at 3 k-points) to 44 s (bands at 54 k-points) on 16 vCPUs (AMD EPYC), summing to 1.8 min.", "Gaussian-process model of a hybrid's correction to the bands, 3 runs: 1 to 2 s each on 4 vCPUs (Intel Xeon), summing to 5 s.", "HSE06+SOC single point with band energies, 2 runs (14 atoms, 16 k-points, light settings): 2.7 min (bands at 12 k-points) and 3.6 min (bands at 18 k-points) on 16 vCPUs (AMD EPYC).", "BoltzTraP2, band interpolation and Boltzmann transport (14 atoms, 30 bands, 81 irreducible k-points): 10 s on 4 vCPUs (Intel Xeon).", "BoltzTraP2, band interpolation and search for valleys (14 atoms, 30 bands, 81 irreducible k-points): 5 s on 4 vCPUs (Intel Xeon).", "Together these used 2.3 vCPU-hours."]}}